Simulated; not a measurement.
{"material": "amorphous SiO₂/largely crystalline HfO₂ with an oxide layer of 50% Dy and 50% Sr", "family": "dipole layers between amorphous silica and largely crystalline hafnia", "design": {"dopant": "Dy", "codopant": "Sr", "share": 50}, "added_cations_1e14_per_cm2": {"Dy": 3.63, "Sr": 3.63}, "method": "Learned potentials made this structure. NEP89 quenched the two films, and PET-MAD relaxed them, and then, with every mass set to 25 u, melted the middle of the stack at 5000 K, held it at 3200 K for 4.5 ps, cooled it to 1400 K in 9 ps and then to 100 K, and relaxed it. r²SCAN in our DFT code at 500 eV (PAW, Γ point, dipole correction) then relaxed it for up to 12 steps, towards 0.12 eV/Å. Atoms tagged 0 stayed where the potentials put them, and those tagged 2 moved as one body. The undoped stacks' and crystalline oxides' values were calculated beforehand in our DFT code, with the same PAW files. A threshold shift is the vacuum step of a blank, which is the same stack with a layer of HfO₂, less this stack's. The learned potential is poor for open 4f shells, so it melted Y in place of Dy, and only the DFT relaxation tells the two apart. There Dy is trivalent, with its 4f electrons held in the core, so their levels are left out of the gap.", "check_against_measurements": "This method missed its check: for six elements, differences between mean shifts were 0.32 V off, where 0.25 was allowed and predicting no change gives 0.44. That supports a large change's direction, and not its size. The other quantities are unchecked. Measured with Dy alone, in other stacks: about −0.25 V from a 1 nm cap, of which an unknown share reached the interface (Van Elshocht et al., Journal of Vacuum Science and Technology B 27, 209, 2009). Measured with Sr alone, in other stacks: the most negative of five caps of unknown dose (Kirsch et al., Applied Physics Letters, 2008), whose shifts were 0.25 to 0.6 V in size (Sivasubramani et al., VLSI Symposium 2007).", "limits": "There is no silicon channel, gate metal or fixed charge, and the layer was put at the interface by hand. The potentials have no explicit long-range electrostatics. PET-MAD's energies favour large dipoles more than r²SCAN's do, so it probably exaggerates differences between layers. The slab's free faces can set its gap. The melt's height is fixed by an assumed volume for each oxide, which the added thickness mostly repeats.", "note": "This is one small glass. Its step scatters from glass to glass by 0.6 to 1.2 V, depending on the layer, so only the mean of many is a prediction. A state's shares are as our DFT code divides it among the atoms, and another division would give other shares.", "caution": "Some of these results are doubtful; see the notes after them.", "zero_of_the_shifts": "The blank only adds HfO₂ to HfO₂, which should shift nothing, yet its vacuum step lies 0.26 ± 0.05 V from that of the stack with no layer, for an unknown cause. So the zero of these shifts is unsure by about that much, and those from the blank were mostly more negative than the measured ones.", "threshold_shift_of_all_cells_V": {"mean": -0.905, "standard_error": 0.085, "cells": 127, "mean_from_the_stack_with_no_layer": -0.65}, "r2SCAN": {"vacuum_step_hafnia_less_silica_eV": -0.88, "slab_gap_eV": 4.341, "highest_filled_state_shares": {"O": 0.94, "Si": 0.03, "Hf": 0.0, "Sr": 0.01, "Dy": 0.01}, "lowest_empty_state_shares": {"O": 0.4, "Si": 0.0, "Hf": 0.6, "Sr": 0.0, "Dy": 0.0}, "threshold_shift_V": -0.516, "largest_force_left_eV_per_angstrom": 0.199, "dopants": {"Dy": {"effective_coordination_number": 4.91, "oxygen_bond_angstrom": 2.226, "share_of_its_oxygens_on_Si": 0.55, "share_of_its_oxygens_on_Hf": 0.5}, "Sr": {"effective_coordination_number": 4.88, "oxygen_bond_angstrom": 2.549, "share_of_its_oxygens_on_Si": 0.65, "share_of_its_oxygens_on_Hf": 0.45}}, "Si_O_Si_bridges": 41, "oxygens_on_one_Si": 14, "O_O_bonds": 0}, "structure_from_the_learned_potentials": {"cell_angstrom": [10.5, 10.5, 29.0], "elements": "O O Si O Si O O O O O Si Si O O O O O O O Si O O Si O O O O O Si O O O O Si O Si O Si O O Si O O O Si O O O Si O Si Si Si Si Si O O O O O O O O O Si Si Si Si O Si O Si O O O Hf O O O O O O O Hf Hf O O O O O Hf Hf O O O O O O Hf Hf O O Hf O Hf O O Hf Hf O Hf Hf O O Hf O Hf O O Hf O O O O O O Hf O Hf O O Hf O O O Hf O Hf Hf O O Hf Hf O O Sr O Dy O O O Dy Sr Sr O O O Dy Dy Sr O O", "tags": "111011001000011111000100110010101011101010011011010000000011000001111111212212121112222111212211112111111221122112221222212122221122111211222112111111111111111111", "positions_angstrom": [[1.291, 6.514, 12.008], [1.583, 5.343, 9.786], [2.153, 0.602, 9.418], [2.556, 7.418, 8.622], [4.656, 1.952, 10.819], [6.667, 3.061, 15.072], [2.048, 0.667, 7.795], [3.734, 3.728, 5.861], [1.692, 9.551, 9.78], [0.396, 8.59, 7.577], [4.088, 7.032, 8.272], [5.14, 9.681, 6.742], [4.251, 5.845, 7.184], [7.177, 5.796, 16.217], [8.543, 10.428, 15.202], [7.763, 4.352, 12.51], [0.164, 7.535, 9.94], [2.239, 2.317, 13.634], [7.866, 5.01, 7.472], [4.957, 4.532, 6.546], [5.914, 10.472, 7.944], [8.115, 0.05, 9.356], [1.022, 4.642, 8.435], [4.654, 8.32, 7.482], [10.358, 3.748, 9.226], [6.286, 8.816, 10.05], [7.579, 8.41, 7.773], [7.849, 2.363, 8.212], [10.481, 2.708, 10.477], [9.134, 9.117, 5.7], [3.651, 0.982, 9.901], [1.551, 3.405, 7.523], [7.296, 4.28, 9.847], [1.189, 8.236, 8.925], [7.375, 8.439, 13.864], [0.434, 6.128, 10.738], [7.696, 0.412, 12.89], [7.139, 3.821, 8.292], [3.61, 0.228, 14.644], [9.204, 5.132, 5.329], [0.964, 3.342, 13.509], [6.347, 9.361, 5.667], [3.873, 10.435, 6.069], [4.234, 3.46, 10.814], [8.379, 9.69, 13.712], [7.524, 7.031, 5.586], [7.079, 6.532, 11.105], [6.254, 1.663, 10.385], [2.306, 0.413, 6.211], [4.768, 7.573, 11.922], [7.704, 5.474, 5.924], [7.001, 9.549, 8.767], [0.225, 5.644, 5.717], [2.143, 3.384, 5.981], [7.676, 8.526, 6.148], [5.615, 3.677, 7.763], [6.231, 4.824, 5.517], [2.024, 1.841, 5.478], [4.925, 6.584, 9.559], [1.019, 1.543, 10.071], [0.423, 7.21, 5.261], [0.58, 5.734, 7.311], [1.295, 9.807, 5.546], [1.266, 4.502, 5.152], [0.193, 8.676, 5.986], [7.881, 5.122, 11.119], [9.242, 9.662, 16.463], [7.75, 1.6, 9.701], [9.467, 5.535, 10.958], [3.112, 1.0, 13.293], [2.294, 10.438, 12.428], [5.782, 7.402, 10.706], [9.166, 6.88, 22.013], [0.917, 8.447, 18.848], [7.416, 9.632, 23.786], [5.669, 8.344, 23.407], [3.93, 0.397, 20.168], [2.17, 4.36, 21.823], [2.184, 7.834, 14.342], [3.92, 1.95, 23.845], [7.296, 2.854, 19.999], [2.244, 5.753, 18.33], [8.726, 0.043, 17.777], [9.172, 3.101, 23.411], [0.418, 0.516, 22.312], [5.674, 4.352, 21.826], [0.422, 1.95, 23.84], [0.338, 9.964, 16.311], [0.401, 5.536, 20.13], [3.347, 7.582, 16.747], [9.167, 8.344, 23.405], [7.535, 6.583, 18.11], [3.913, 9.634, 23.781], [7.417, 7.192, 23.833], [3.958, 3.011, 19.985], [1.607, 4.758, 14.009], [4.022, 5.559, 20.196], [7.354, 5.472, 20.018], [7.418, 5.761, 22.307], [7.314, 1.526, 18.462], [0.514, 0.287, 20.203], [5.541, 5.441, 18.11], [4.029, 6.814, 18.489], [0.461, 3.075, 19.518], [2.147, 9.754, 19.669], [3.915, 7.194, 23.833], [3.918, 4.389, 23.779], [2.154, 4.149, 19.617], [5.53, 9.555, 19.683], [0.414, 9.635, 23.777], [3.916, 5.763, 22.307], [5.793, 4.363, 16.202], [4.484, 1.341, 12.387], [7.422, 1.948, 23.848], [3.918, 0.516, 22.319], [0.42, 4.391, 23.774], [2.331, 6.141, 15.411], [5.672, 9.602, 21.828], [2.169, 6.882, 22.009], [5.672, 3.098, 23.413], [2.171, 1.63, 22.025], [8.808, 8.11, 16.652], [5.668, 6.876, 22.016], [5.678, 2.894, 17.874], [2.165, 9.606, 21.823], [9.17, 4.355, 21.823], [2.171, 3.102, 23.409], [5.671, 1.627, 22.032], [3.949, 1.72, 18.444], [7.346, 0.109, 20.082], [9.169, 1.631, 22.027], [7.42, 0.513, 22.32], [6.062, 7.938, 18.634], [5.569, 0.341, 18.132], [2.567, 3.016, 17.855], [2.167, 8.346, 23.402], [2.598, 0.222, 17.91], [5.682, 4.174, 19.754], [0.417, 5.765, 22.301], [7.422, 4.388, 23.781], [9.162, 9.606, 21.826], [9.166, 3.973, 19.61], [0.247, 6.599, 18.325], [0.418, 7.195, 23.829], [3.747, 8.394, 19.674], [0.428, 1.979, 17.18], [8.795, 2.708, 17.979], [1.214, 8.656, 12.496], [4.115, 5.093, 15.462], [8.988, 7.49, 19.171], [8.955, 2.125, 10.708], [2.419, 9.428, 15.996], [8.833, 6.633, 14.68], [3.496, 5.304, 11.978], [0.596, 6.344, 16.328], [0.523, 3.367, 11.883], [9.816, 9.068, 13.274], [8.084, 2.492, 13.614], [9.351, 9.482, 19.64], [5.437, 9.562, 13.122], [9.189, 5.259, 18.057], [10.178, 2.866, 14.359]]}, "structure_after_r2SCAN": {"cell_angstrom": [10.5, 10.5, 29.0], "elements": "O O Si O Si O O O O O Si Si O O O O O O O Si O O Si O O O O O Si O O O O Si O Si O Si O O Si O O O Si O O O Si O Si Si Si Si Si O O O O O O O O O Si Si Si Si O Si O Si O O O Hf O O O O O O O Hf Hf O O O O O Hf Hf O O O O O O Hf Hf O O Hf O Hf O O Hf Hf O Hf Hf O O Hf O Hf O O Hf O O O O O O Hf O Hf O O Hf O O O Hf O Hf Hf O O Hf Hf O O Sr O Dy O O O Dy Sr Sr O O O Dy Dy Sr O O", "tags": "111011001000011111000100110010101011101010011011010000000011000001111111212212121112222111212211112111111221122112221222212122221122111211222112111111111111111111", "positions_angstrom": [[1.202, 6.454, 12.058], [1.575, 5.341, 9.782], [2.151, 0.63, 9.408], [2.556, 7.418, 8.622], [4.675, 1.921, 10.8], [6.683, 2.994, 14.769], [2.048, 0.667, 7.795], [3.734, 3.728, 5.861], [1.694, 9.566, 9.782], [0.396, 8.59, 7.577], [4.088, 7.032, 8.272], [5.14, 9.681, 6.742], [4.251, 5.845, 7.184], [7.289, 5.904, 15.556], [8.338, 10.572, 14.545], [7.874, 4.346, 12.478], [0.228, 7.561, 10.001], [2.379, 2.577, 13.414], [7.866, 5.01, 7.472], [4.957, 4.532, 6.546], [5.914, 10.472, 7.944], [8.142, 0.045, 9.313], [1.022, 4.642, 8.435], [4.654, 8.32, 7.482], [10.318, 3.78, 9.176], [6.315, 8.801, 10.035], [7.579, 8.41, 7.773], [7.849, 2.363, 8.212], [10.466, 2.743, 10.419], [9.134, 9.117, 5.7], [3.646, 0.992, 9.867], [1.551, 3.405, 7.523], [7.261, 4.288, 9.838], [1.189, 8.236, 8.925], [7.332, 8.436, 13.3], [0.418, 6.093, 10.744], [7.691, 0.412, 12.233], [7.139, 3.821, 8.292], [3.455, 0.401, 14.594], [9.204, 5.132, 5.329], [0.953, 3.392, 13.4], [6.347, 9.361, 5.667], [3.873, 10.435, 6.069], [4.268, 3.432, 10.858], [8.295, 9.691, 13.079], [7.524, 7.031, 5.586], [6.971, 6.483, 11.179], [6.239, 1.681, 10.299], [2.306, 0.413, 6.211], [4.661, 7.641, 11.857], [7.704, 5.474, 5.924], [7.001, 9.549, 8.767], [0.225, 5.644, 5.717], [2.143, 3.384, 5.981], [7.676, 8.526, 6.148], [5.615, 3.677, 7.763], [6.231, 4.824, 5.517], [2.024, 1.841, 5.478], [4.938, 6.596, 9.546], [1.009, 1.582, 10.025], [0.423, 7.21, 5.261], [0.58, 5.734, 7.311], [1.295, 9.807, 5.546], [1.266, 4.502, 5.152], [0.193, 8.676, 5.986], [7.848, 5.127, 11.09], [9.004, 9.872, 15.853], [7.748, 1.575, 9.689], [9.4, 5.62, 10.853], [3.065, 1.114, 13.19], [2.082, 10.636, 12.401], [5.75, 7.434, 10.714], [9.226, 7.191, 21.361], [1.056, 8.77, 18.15], [7.476, 9.944, 23.135], [5.729, 8.655, 22.755], [3.984, 0.715, 19.525], [2.23, 4.672, 21.171], [2.38, 7.959, 13.91], [3.98, 2.261, 23.194], [7.331, 3.166, 19.36], [2.347, 5.993, 17.478], [8.501, 0.266, 17.137], [9.232, 3.413, 22.759], [0.478, 0.828, 21.66], [5.734, 4.663, 21.174], [0.482, 2.262, 23.188], [0.088, 10.168, 15.808], [0.581, 5.889, 19.495], [3.554, 7.851, 16.183], [9.227, 8.656, 22.753], [7.613, 6.881, 17.381], [3.973, 9.946, 23.129], [7.477, 7.504, 23.182], [3.985, 3.312, 19.327], [1.384, 4.808, 14.075], [4.034, 5.855, 19.531], [7.423, 5.769, 19.358], [7.478, 6.072, 21.655], [7.292, 1.853, 17.798], [0.551, 0.593, 19.547], [5.614, 5.721, 17.428], [4.187, 7.137, 17.914], [0.507, 3.419, 18.91], [2.21, 10.064, 19.07], [3.975, 7.506, 23.181], [3.978, 4.701, 23.127], [2.219, 4.456, 18.933], [5.588, 9.865, 19.041], [0.474, 9.947, 23.126], [3.976, 6.075, 21.655], [5.852, 4.559, 15.569], [4.487, 1.227, 12.321], [7.482, 2.259, 23.196], [3.979, 0.828, 21.667], [0.48, 4.702, 23.122], [2.401, 6.331, 15.114], [5.732, 9.914, 21.176], [2.229, 7.194, 21.357], [5.732, 3.41, 22.762], [2.231, 1.942, 21.373], [8.496, 8.338, 16.007], [5.728, 7.188, 21.365], [5.681, 3.199, 17.297], [2.226, 9.918, 21.171], [9.23, 4.667, 21.172], [2.231, 3.413, 22.757], [5.731, 1.938, 21.38], [3.955, 1.998, 17.789], [7.379, 0.448, 19.453], [9.229, 1.942, 21.375], [7.48, 0.825, 21.668], [6.124, 8.202, 18.051], [5.572, 0.617, 17.478], [2.592, 3.303, 17.198], [2.227, 8.658, 22.75], [2.547, 0.531, 17.325], [5.733, 4.47, 19.109], [0.477, 6.077, 21.649], [7.483, 4.7, 23.13], [9.222, 9.917, 21.174], [9.183, 4.258, 18.957], [0.306, 6.936, 17.76], [0.478, 7.506, 23.177], [3.821, 8.717, 19.069], [0.485, 2.156, 16.612], [8.856, 2.954, 17.377], [1.25, 8.722, 12.144], [4.211, 5.297, 14.686], [9.077, 7.829, 18.487], [8.955, 2.16, 10.675], [2.119, 9.469, 15.643], [8.989, 6.72, 14.032], [3.567, 5.278, 12.054], [0.646, 7.076, 15.777], [0.498, 3.48, 11.786], [9.786, 9.047, 12.848], [8.132, 2.324, 13.355], [9.37, 9.839, 18.985], [5.189, 9.378, 13.395], [9.287, 5.566, 17.411], [10.232, 2.682, 14.173]]}, "notes_on_the_results": {"known_limit": "Where our DFT code holds a lanthanide's 4f shell in the core, it uses pslibrary's PAW files with an added f projector. That projector was set by agreement with VASP, so a repeat in VASP isn't wholly independent. "}, "run_times": ["melt and quench of 2 cells with the learned potential PET-MAD, 64 runs (162 atoms): 2,756 to 5,917 s each on 4 vCPUs (AMD EPYC, Intel Xeon).", "r²SCAN relaxation in our DFT code, 128 runs (162 atoms): 117 to 657 s each on 16 vCPUs (AMD EPYC, Intel Xeon).", "HSE06 single point in our DFT code, 3 runs (162 atoms): 577 to 1,061 s each on 16 vCPUs (AMD EPYC, Intel Xeon)."]}